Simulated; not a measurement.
{"formula": "CoPtCu", "space_group": "P4/nmm", "property": "optical response and colour of a metal", "method": {"name": "r²SCAN", "program": "dft", "known_error": "In our tests on 21 metals, its reflectance near 633 nm missed the measured one by 4 percentage points in the median, but by 19 to 28 in copper, TiN and AuAl₂, and in an earlier test by 38 in VN."}, "notes": ["The spectrum is that of independent particles, without local fields or spin–orbit coupling. The free electrons' damping isn't calculated, but taken as 0.1 eV. The transitions between bands are smeared by 0.1 eV, and their lifetimes, which would smooth peaks and dips, are left out.", "A reflectance is a flat surface's at normal incidence, and the colour is that of its mirror reflection in daylight. They and ε are means over polarisations. The film is free-standing and has that mean ε, and the sunlight is AM1.5G. The sphere is far smaller than the wavelength, and a value for a range is a mean over photon energy.", "r²SCAN puts the filled d bands of Cu too high, so any transitions from them begin too low, in a true metal by some tenths of an eV. These are the figures of the magnetic order that is given, and can change much with that order. The plasma energy and colour can be far off if the moments are false.", "The lowest plasmon is taken as the first energy at which ε₁ rises through zero with an ε₂ under 2, or under 5 if that zero is sharp.", "The remaining notes are on the crystal's structure and ground state.", "r²SCAN puts the magnetic metals Cr, Fe and Co too low in energy beside many of their compounds, so one that has been made can seem unstable, most of all where that element is among its competing phases.", "r²SCAN can give a metal moments that are too large, or that the real one lacks, and can choose the wrong order."], "structure": {"origin_choice": 2, "cell": {"a": 2.691, "c": 10.488}, "sites": [["Co", "2c", 0.25, 0.25, 0.0752], ["Pt", "2c", 0.25, 0.25, 0.7526], ["Cu", "2c", 0.25, 0.25, 0.423]], "relaxed_in": "r²SCAN", "starting_structure": "a calculated one from the Alexandria database"}, "values": {"unscreened_plasma_energy_of_free_electrons_eV": 6.58, "least_unscreened_plasma_energy_over_polarisations_eV": 5.78, "polarisation_of_plasmon_and_onset": "across c", "lowest_plasmon_eV": null, "interband_onset_eV": null, "reflectance_percent": {"450 nm": 63, "550 nm": 68, "633 nm": 68, "650 nm": 69}, "permittivity_at_633_nm": {"ε1": -13, "ε2": 23}, "interband_ε2": {"0.5 eV": 58, "0.75 eV": 49, "1 eV": 42, "1.25 eV": 41, "1.5 eV": 34, "2 eV": 23, "3 eV": 11, "5 eV": 5.1}, "plasmonic_quality_−ε1/ε2_at_633_nm": 0.55, "colour_CIELAB": {"L*": 86, "a*": -1, "b*": 4, "C*": 4}, "sunlight_absorbed_by_an_opaque_piece_percent": 29, "daylight_through_a_10_nm_film_percent": 19, "width_of_hyperbolic_range_eV": 0.0, "absorption_of_a_small_sphere_in_water_um2_per_um3": {"400 to 700 nm": 15, "700 to 1350 nm": 3.3}, "mean_interband_ε2_from_800_to_2500_nm": 44}, "ground_state": {"method": "r²SCAN", "program": "dft", "energy_above_hull_meV_per_atom": 60, "magnetic_order": "ferromagnetic"}, "notes_on_the_results": {"notes": ["The free electrons' plasma energy is 6.58 eV (6.9 across c and 5.8 along c). The plasmon is given for light polarised across c, where the crystal conducts best. That polarisation's ε₁ first rises through zero at 9.19 eV, but with an ε₂ of 2.9 that is too damped to count as a plasmon. With such a loss a zero counts only if its width is under a fifth of its energy, and this one's width is 8.00 eV. That polarisation has no plasmon up to 24 eV.", "For light polarised across c, the ε₂ of the transitions between bands is already over 1 at 0.3 eV, the lowest energy that is looked at, so no onset is given.", "The absorption of a small sphere of it in water has no strong, clear peak between 0.5 and 5 eV, but rises to 97 μm² per μm³ by 5 eV. The sphere's plasmon needs ε₁ near −3.5 and a small ε₂."]}, "run_times": {"this_property": ["r²SCAN single point with independent-particle optics (6 atoms, 1,296 k-points, 324-point k-mesh for the optics, 104 bands, k·p interpolation between the k-points, spin-polarised): 2.3 min on 4 vCPUs (AMD EPYC)."]}}